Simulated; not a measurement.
{"formula": "Ba3NF3", "space_group": "P2_1/m", "property": "point defect", "of": {"defect": "interstitial H"}, "method": {"name": "DD-RSH-CAM supercell at one k-point, with the atoms held where r²SCAN left them after a search in PBEsol, and corrected for its size", "program": "VASP 6.6.1, with our DFT code for the band gap and the permittivities, and pydefect 0.10.1 for the correction", "known_error": "Hydrogen's levels were 0.13 eV from measured ones on average in eight semiconductors."}, "notes": ["Charges from +1 to −1 were calculated, in a supercell of 56 atoms whose images lie 11.1 Å apart. There, at one mean-value k-point, away from Γ, VASP relaxed 13 defect structures with PBEsol, and then, with r²SCAN, the best at each charge that the defect held. A relaxation stops, often at its first step in the second functional, once it is predicted to gain under 4 meV more in the first or 8 meV in the second, and that gain is counted. One that runs out of steps may have up to 50 meV left. The size correction (after Kumagai and Oba) uses a static permittivity of 14 to 37 by axis.", "Only its likeliest places were calculated, so a lower one may have been missed. Only the nearest neighbours are listed, so longer bonds may be left out.", "In our tests on seven alkali halides, DD-RSH-CAM's gap was within 0.45 eV of the measured one in five, and 0.8 and 1.3 eV too wide in the two fluorides. So this gap may be too wide, and levels may lie nearer one edge or both than is given.", "The remaining notes are on the crystal's structure and ground state.", "The gap in r²SCAN is typically 20 to 30% too narrow, by our tests."], "values": {"host_band_gap_eV": 3.47, "stable_charges": [1, -1], "transition_levels": [{"charges": "+1/-1", "above_valence_band_eV": 2.63, "below_conduction_band_eV": 0.84}]}, "structure": {"cell": {"a": 7.602, "b": 4.052, "c": 10.602, "beta": 102.14}, "sites": [["Ba", "2e", 0.0831, 0.25, 0.3677], ["Ba", "2e", 0.2247, 0.25, 0.9244], ["Ba", "2e", 0.5933, 0.25, 0.3453], ["N", "2e", 0.1675, 0.25, 0.657], ["F", "2e", 0.0103, 0.25, 0.108], ["F", "2e", 0.5544, 0.25, 0.0977], ["F", "2e", 0.6478, 0.25, 0.6053]], "relaxed_in": "r²SCAN", "starting_structure": "a calculated one from the Alexandria database"}, "ground_state": {"method": "r²SCAN", "program": "our DFT code", "energy_above_hull_meV_per_atom": 41, "magnetic_order": "none"}, "notes_on_the_results": {"notes": ["VASP then ran DD-RSH-CAM on two of the defect's structures and on the perfect cell, with the atoms held. Those are the states that were stable in r²SCAN or might become so, and the hybrid hasn't tested any other charge. The valence-band top is the perfect cell's highest level, moved by r²SCAN's step from its k-point to the true top, and the gap of 3.5 eV is DD-RSH-CAM's by our DFT code. DD-RSH-CAM's share of exact exchange falls from 100% at short range to 28% at long range, which is the inverse of the crystal's electronic permittivity, and is half way between at 0.4 Å.", "As the Fermi level rises through the gap, the defect's charge goes from +1 to −1. (+1/−1) lies 2.63 eV above the valence-band top and 0.84 eV below the conduction-band bottom. It takes more than one electron at once (negative U), and there the charge 0 lies 0.82 eV higher by a hydrogen-like estimate.", "Counting from the valence-band top, the study from r²SCAN's energies, in HSE06's gap of 2.3 eV, has (+1/−1) at 1.69 eV. That puts (+1/−1) 0.59 eV below HSE06's conduction-band bottom.", "At a charge of +1, it has 1 N at 1.03 Å. At a charge of −1, it has 4 Ba at 2.83 to 3.17 Å and 7 F at 2.89 to 3.34 Å."]}, "run_times": {"this_property": ["Our DFT code, r²SCAN DFPT permittivity and Born charges with their ground state (14 atoms, 48 k-points, further k-points of its own for the field's response): 20 s on 16 vCPUs (AMD EPYC).", "Our DFT code, RPA@r²SCAN dielectric matrix at one q-point with its ground state (14 atoms, 2 k-points, 1,332 empty bands, 150 eV screening cutoff): 43 s on 16 vCPUs (Intel Xeon).", "Our DFT code, DD-RSH-CAM single point (14 atoms, 30 k-points): 2.6 min on 16 vCPUs (Intel Xeon).", "Our DFT code, DD-RSH-CAM's screened stand-in single point with band energies (14 atoms, 30 k-points, bands at 5 k-points): 4.3 min on 16 vCPUs (Intel Xeon).", "Our DFT code, r²SCAN single point (14 atoms, 30 k-points): 10 s on 4 vCPUs (Intel Xeon).", "Our DFT code, HSE06 single point with band energies (14 atoms, 30 k-points, bands at 5 k-points): 84 s on 16 vCPUs (AMD EPYC).", "Our DFT code, r²SCAN single point with band energies (14 atoms, 70 k-points, bands at 4 k-points): 17 s on 4 vCPUs (Intel Xeon).", "Our DFT code, r²SCAN DFPT Γ-point phonons, permittivity and Born charges with their ground state (14 atoms, 48 k-points, further k-points of its own for the field's response): 52 s on 16 vCPUs (AMD EPYC).", "pydefect, finite-size charge corrections, 15 runs: 2 to 3 s each on 4 vCPUs (AMD EPYC), summing to 43 s.", "Its runs, timed or not, include those on the perfect crystal, and the semilocal search for the defect's structures."]}}